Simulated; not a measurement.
{"material": "amorphous Si₀.₇Y₀.₃O₁.₈₅ on InGaAs₂", "family": "amorphous insulators on silicon, germanium and other cubic channels", "design": {"channel": "InGaAs2", "host": "Si", "guest": "Y", "share": 0.3, "nitrogen": 0}, "what": "one periodic stack of amorphous Si₀.₇Y₀.₃O₁.₈₅ and InGaAs₂(001), with two interfaces", "formula": "Ga24In24Y16As40O110Si37", "method": "A stack is periodic, with two abrupt interfaces on InGaAs₂(001), and has no native oxide, interlayer, hydrogen or fixed charge. Both of the channel's faces end in Ga and In. The insulator has just enough extra anions to take the electrons of the faces' cut bonds. The channel is an unstrained, ordered cell of eight atoms, and not a random alloy. The insulator was melted and quenched between the faces by the learned potential PET-MAD, with every mass set to 25 u, under restraints that keep the channel whole, its back bonds free of anions, the anions apart and the film unpolarised. Then r²SCAN relaxed it for up to about eight steps at one k-point, with the channel's inner planes held, and lined up the two sides by the potentials at their atoms. The insulator's edges are medians over 6 cells of the glass alone, which PET-MAD quenched and r²SCAN relaxed. They are from PBE0 with 1/ε∞ of exact exchange, in one snapshot of PET-MAD's zero-point and 300 K vibrations. The channel's edges are HSE06's at r²SCAN's lattice, with the valence edge raised as spin–orbit coupling raises r²SCAN's. The code is our DFT code, but for the channel's lattice and spin–orbit shift and the glass's ε∞, which are VASP's.", "check_against_measurements": {"summary": "This method failed its check, against internal photoemission from one group on 12 channels and photoemission from seven groups on silicon. Between channels, a change in the insulator's conduction edge over the channel's valence edge was 0.68 eV off (root mean square), where 0.5 was allowed and predicting no change gives 0.70. A change of insulator was 0.69 eV off for electrons, against 0.64, and 0.87 for holes, against 0.92. Without silica, both were about twice as far off as predicting no change. Against internal photoemission, the conduction edges of insulators other than silica lay 0.5 eV too low on silicon, on average, and 0.5 eV too high on germanium. Barriers for holes were 0.7 eV too high on average, and Al₂O₃'s and HfO₂'s on silicon 0.9 to 2.3 eV too high. Nine of the alloy channels weren't compared, SiGe among them. The channel's gap, which the barrier for electrons subtracts, is unchecked, as are the density, the permittivity and the bonds.", "properties": {}}, "caveats": ["The potential feels no long-range field, and it sets where the ions near the interface end up, and so the interface's dipole. Melting eight pairs again in r²SCAN moved their mean barriers by up to 0.7 eV, and the standard errors leave that out.", "A stack has a gap if r²SCAN gives it over 0.3 eV at its one k-point. The others are averaged in, and the mean is unsound if they are the majority.", "By our own rule, a cell is partly crystallised if its cations' strongest Bragg peak is over half a perfect crystal's. Glassy ones have 0.15 to 0.4 of it, and some lie between.", "The hybrid's gaps of these glasses can miss those of real films by about 2 eV either way. Silica's is 9.9 eV against a measured 8.9 (Afanas'ev and Stesmans, 2000)."], "this_stack": {"electron_barrier_ev": 3.505, "hole_barrier_ev": 3.788, "r2scan_gap_at_one_k_point_ev": 1.448}, "mean_of_all_stacks": {"electron_barrier_ev": 3.739, "hole_barrier_ev": 3.553, "percent_with_a_gap": 100.0}, "partly_crystallised": false, "strongest_bragg_peak_of_the_cations": 0.161, "mean_atom_of_the_channel_faces": {"bonds_to_insulator_anions": 2.188, "bonds_to_insulator_cations": 0.25, "bonds_along_the_face": 0.0, "share_with_under_four_bonds": 0.0}, "largest_force_left_ev_angstrom": 0.09, "quench_ps": 13.8, "structure_from_learned_potential": {"lattice_angstrom": [[11.782, 0.0, 0.0], [0.0, 11.782, 0.0], [0.0, 0.0, 33.036]], "sites_fractional": [["Ga", 0.9448, 0.9781, 0.4512], ["In", 0.2588, 0.2864, 0.4402], ["Ga", 0.9365, 0.5019, 0.442], ["In", 0.2401, 0.7426, 0.4403], ["Ga", 0.4751, 0.025, 0.4364], ["In", 0.7557, 0.2703, 0.4384], ["Ga", 0.4805, 0.4783, 0.4413], ["In", 0.7456, 0.7581, 0.4457], ["As", 0.0899, 0.3844, 0.4038], ["As", 0.3672, 0.1442, 0.3926], ["As", 0.0995, 0.8806, 0.4056], ["As", 0.3891, 0.6277, 0.4], ["As", 0.5995, 0.3648, 0.3961], ["As", 0.882, 0.125, 0.3997], ["As", 0.606, 0.8834, 0.4034], ["As", 0.8643, 0.6367, 0.3945], ["Ga", 0.0014, 0.2495, 0.3561], ["In", 0.2399, 0.9937, 0.3572], ["Ga", 0.0008, 0.7527, 0.3562], ["In", 0.2439, 0.5002, 0.3584], ["Ga", 0.4956, 0.2449, 0.3509], ["In", 0.7463, 0.9987, 0.3565], ["Ga", 0.5015, 0.7519, 0.3562], ["In", 0.7409, 0.4931, 0.3545], ["As", 0.1151, 0.125, 0.312], ["As", 0.385, 0.375, 0.312], ["As", 0.1151, 0.625, 0.312], ["As", 0.385, 0.875, 0.312], ["As", 0.6151, 0.125, 0.312], ["As", 0.885, 0.375, 0.312], ["As", 0.6151, 0.625, 0.312], ["As", 0.885, 0.875, 0.312], ["Ga", 0.0, 0.0, 0.2675], ["In", 0.25, 0.25, 0.2675], ["Ga", 0.0, 0.5, 0.2675], ["In", 0.25, 0.75, 0.2675], ["Ga", 0.5, 0.0, 0.2675], ["In", 0.75, 0.25, 0.2675], ["Ga", 0.5, 0.5, 0.2675], ["In", 0.75, 0.75, 0.2675], ["As", 0.1151, 0.375, 0.2229], ["As", 0.385, 0.125, 0.2229], ["As", 0.1151, 0.875, 0.2229], ["As", 0.385, 0.625, 0.2229], ["As", 0.6151, 0.375, 0.2229], ["As", 0.885, 0.125, 0.2229], ["As", 0.6151, 0.875, 0.2229], ["As", 0.885, 0.625, 0.2229], ["Ga", 0.0, 0.25, 0.1783], ["In", 0.25, 0.0, 0.1783], ["Ga", 0.0, 0.75, 0.1783], ["In", 0.25, 0.5, 0.1783], ["Ga", 0.5, 0.25, 0.1783], ["In", 0.75, 0.0, 0.1783], ["Ga", 0.5, 0.75, 0.1783], ["In", 0.75, 0.5, 0.1783], ["As", 0.1151, 0.125, 0.1337], ["As", 0.385, 0.375, 0.1337], ["As", 0.1151, 0.625, 0.1337], ["As", 0.385, 0.875, 0.1337], ["As", 0.6151, 0.125, 0.1337], ["As", 0.885, 0.375, 0.1337], ["As", 0.6151, 0.625, 0.1337], ["As", 0.885, 0.875, 0.1337], ["Ga", 0.0056, 0.0008, 0.0881], ["In", 0.2444, 0.2574, 0.0887], ["Ga", 0.0013, 0.4997, 0.0889], ["In", 0.2479, 0.749, 0.0876], ["Ga", 0.5066, 0.998, 0.0918], ["In", 0.7474, 0.2579, 0.0859], ["Ga", 0.5041, 0.4951, 0.088], ["In", 0.7538, 0.7489, 0.087], ["As", 0.135, 0.404, 0.0433], ["As", 0.4085, 0.1458, 0.0522], ["As", 0.1329, 0.8875, 0.0394], ["As", 0.3902, 0.625, 0.0448], ["As", 0.6099, 0.3796, 0.0384], ["As", 0.9084, 0.1422, 0.0459], ["As", 0.6268, 0.8912, 0.0449], ["As", 0.887, 0.6162, 0.0422], ["Ga", 0.0265, 0.274, 0.0023], ["In", 0.335, 0.9945, 0.0059], ["Ga", 0.994, 0.762, 0.0055], ["In", 0.2896, 0.5064, 0.9866], ["Ga", 0.4894, 0.2503, 0.9874], ["In", 0.7563, 0.0385, 0.0048], ["Ga", 0.5152, 0.7521, 0.0052], ["In", 0.7208, 0.5323, 0.9935], ["O", 0.5151, 0.1187, 0.4793], ["O", 0.437, 0.5336, 0.7852], ["O", 0.0878, 0.8495, 0.6303], ["O", 0.2231, 0.8446, 0.813], ["O", 0.6969, 0.4944, 0.8252], ["O", 0.1542, 0.4303, 0.5201], ["Y", 0.6477, 0.1966, 0.7275], ["Si", 0.2339, 0.1351, 0.5245], ["O", 0.0294, 0.1877, 0.7785], ["O", 0.9841, 0.6271, 0.8865], ["O", 0.7732, 0.7242, 0.7423], ["Si", 0.481, 0.9511, 0.735], ["O", 0.3938, 0.8402, 0.9816], ["O", 0.3073, 0.0133, 0.5315], ["O", 0.0762, 0.443, 0.6047], ["O", 0.4245, 0.1085, 0.9597], ["O", 0.9568, 0.3637, 0.6677], ["O", 0.5033, 0.3671, 0.8327], ["Si", 0.8732, 0.6323, 0.7313], ["O", 0.245, 0.9935, 0.6192], ["O", 0.0718, 0.7339, 0.9532], ["Si", 0.2491, 0.5314, 0.715], ["O", 0.9953, 0.8953, 0.5518], ["O", 0.17, 0.0201, 0.7705], ["O", 0.761, 0.0625, 0.6966], ["O", 0.1922, 0.6305, 0.839], ["O", 0.4244, 0.8673, 0.7011], ["Si", 0.5663, 0.0431, 0.8729], ["O", 0.6521, 0.1687, 0.9831], ["O", 0.536, 0.7235, 0.5856], ["Si", 0.8295, 0.8857, 0.9432], ["O", 0.1674, 0.1762, 0.8351], ["O", 0.8752, 0.6881, 0.5893], ["O", 0.6817, 0.0291, 0.6247], ["O", 0.1366, 0.22, 0.9658], ["O", 0.8179, 0.5098, 0.7133], ["O", 0.7606, 0.1184, 0.7737], ["O", 0.3333, 0.7687, 0.8771], ["O", 0.8115, 0.0721, 0.5593], ["Si", 0.6651, 0.7799, 0.7173], ["Si", 0.4086, 0.6626, 0.8978], ["Y", 0.2492, 0.813, 0.9422], ["Y", 0.9239, 0.7647, 0.6415], ["O", 0.1896, 0.5322, 0.6705], ["O", 0.7972, 0.4362, 0.4635], ["O", 0.7229, 0.8433, 0.676], ["O", 0.5529, 0.303, 0.938], ["Si", 0.3522, 0.0936, 0.9189], ["O", 0.3257, 0.6089, 0.5442], ["Si", 0.6589, 0.2159, 0.9366], ["Y", 0.3437, 0.2414, 0.8384], ["Si", 0.7611, 0.9727, 0.6603], ["O", 0.2904, 0.2184, 0.9081], ["O", 0.5912, 0.105, 0.5567], ["Si", 0.1124, 0.5514, 0.5022], ["Si", 0.2208, 0.8582, 0.6229], ["O", 0.8894, 0.2724, 0.5313], ["O", 0.0482, 0.1598, 0.6914], ["O", 0.8679, 0.8319, 0.9861], ["O", 0.829, 0.0197, 0.9479], ["Y", 0.3463, 0.2476, 0.7026], ["O", 0.7901, 0.4945, 0.9317], ["O", 0.5598, 0.3018, 0.527], ["O", 0.3726, 0.3965, 0.4689], ["O", 0.1229, 0.8054, 0.8834], ["O", 0.8562, 0.1203, 0.8448], ["O", 0.978, 0.5518, 0.4923], ["Si", 0.6277, 0.7979, 0.8968], ["O", 0.6366, 0.1101, 0.9059], ["Y", 0.5195, 0.5088, 0.7258], ["O", 0.1833, 0.5891, 0.4632], ["O", 0.2132, 0.1597, 0.478], ["O", 0.6157, 0.083, 0.8294], ["Si", 0.1603, 0.1517, 0.7859], ["Si", 0.635, 0.3811, 0.8116], ["O", 0.3381, 0.4249, 0.7164], ["Si", 0.2161, 0.7577, 0.8498], ["O", 0.2956, 0.4523, 0.6049], ["O", 0.3359, 0.6438, 0.7144], ["O", 0.669, 0.8948, 0.5596], ["O", 0.3216, 0.629, 0.9343], ["O", 0.7776, 0.2715, 0.922], ["O", 0.5821, 0.6762, 0.7078], ["O", 0.8738, 0.8534, 0.4706], ["O", 0.4877, 0.0845, 0.7212], ["O", 0.3214, 0.2227, 0.5478], ["O", 0.5195, 0.7261, 0.9128], ["O", 0.5693, 0.9084, 0.8749], ["O", 0.3421, 0.3299, 0.9774], ["Y", 0.9812, 0.2478, 0.8417], ["O", 0.1609, 0.534, 0.7523], ["Si", 0.5182, 0.3486, 0.6431], ["Si", 0.8494, 0.1489, 0.5198], ["Si", 0.3204, 0.7782, 0.7022], ["O", 0.6101, 0.3632, 0.7636], ["O", 0.946, 0.5962, 0.7726], ["Si", 0.8653, 0.3754, 0.9302], ["O", 0.5893, 0.526, 0.4758], ["O", 0.7118, 0.4576, 0.5396], ["O", 0.0471, 0.4309, 0.8167], ["O", 0.9542, 0.68, 0.6973], ["O", 0.6148, 0.3369, 0.6062], ["O", 0.7169, 0.279, 0.8276], ["Si", 0.045, 0.2588, 0.6582], ["Y", 0.0419, 0.3133, 0.5612], ["O", 0.7047, 0.7228, 0.8678], ["O", 0.2687, 0.9892, 0.9254], ["O", 0.3881, 0.947, 0.7727], ["O", 0.2873, 0.7735, 0.6546], ["Si", 0.24, 0.7123, 0.5428], ["O", 0.1976, 0.4203, 0.9308], ["Y", 0.028, 0.0122, 0.5961], ["O", 0.367, 0.9283, 0.4577], ["O", 0.1191, 0.1358, 0.5505], ["Si", 0.4141, 0.4819, 0.8285], ["O", 0.8842, 0.9531, 0.6402], ["O", 0.2593, 0.7915, 0.5814], ["Y", 0.3407, 0.4139, 0.5369], ["O", 0.4975, 0.4802, 0.5645], ["O", 0.7638, 0.6473, 0.4952], ["Y", 0.7991, 0.5756, 0.8697], ["O", 0.5441, 0.3119, 0.6904], ["O", 0.9916, 0.3966, 0.7427], ["Y", 0.9205, 0.7438, 0.5331], ["Si", 0.7404, 0.1432, 0.821], ["Si", 0.6915, 0.0217, 0.5763], ["O", 0.1799, 0.312, 0.6581], ["O", 0.7001, 0.8432, 0.9346], ["Si", 0.8904, 0.3918, 0.7095], ["Si", 0.3578, 0.9064, 0.5056], ["Si", 0.5372, 0.8485, 0.5691], ["O", 0.2639, 0.7999, 0.5041], ["O", 0.1126, 0.6616, 0.535], ["O", 0.2951, 0.4152, 0.8399], ["O", 0.7231, 0.1721, 0.4949], ["O", 0.4187, 0.2499, 0.6356], ["O", 0.4949, 0.4829, 0.6511], ["Y", 0.42, 0.6041, 0.6077], ["O", 0.4762, 0.9404, 0.5975], ["O", 0.6036, 0.888, 0.7419], ["Si", 0.0145, 0.7463, 0.9077], ["O", 0.0118, 0.2057, 0.615], ["O", 0.4302, 0.087, 0.8758], ["O", 0.9486, 0.3815, 0.8898], ["Si", 0.5911, 0.1733, 0.5136], ["O", 0.4741, 0.8596, 0.524], ["Si", 0.6037, 0.397, 0.5612], ["Si", 0.7146, 0.5185, 0.4948], ["Si", 0.0407, 0.4929, 0.7728], ["O", 0.9109, 0.834, 0.9072], ["Y", 0.1243, 0.4941, 0.8736], ["Si", 0.1845, 0.4399, 0.633], ["Y", 0.9131, 0.1221, 0.7318], ["Si", 0.2363, 0.2957, 0.9469], ["O", 0.4403, 0.5663, 0.8661], ["O", 0.6057, 0.6522, 0.9803], ["O", 0.2278, 0.8333, 0.7329], ["O", 0.9297, 0.3609, 0.9721], ["O", 0.2737, 0.2157, 0.7682], ["O", 0.816, 0.2796, 0.7181], ["Si", 0.2539, 0.9113, 0.7725], ["O", 0.9344, 0.0864, 0.49], ["Y", 0.39, 0.0937, 0.5957]]}, "structure_after_r2scan": {"lattice_angstrom": [[11.782, 0.0, 0.0], [0.0, 11.782, 0.0], [0.0, 0.0, 33.036]], "sites_fractional": [["Ga", 0.9444, 0.9693, 0.4544], ["In", 0.2561, 0.2777, 0.4412], ["Ga", 0.9338, 0.4939, 0.444], ["In", 0.2393, 0.7339, 0.4418], ["Ga", 0.4733, 0.0159, 0.4391], ["In", 0.7536, 0.2619, 0.4409], ["Ga", 0.4797, 0.4697, 0.443], ["In", 0.7446, 0.7504, 0.4476], ["As", 0.0887, 0.3796, 0.4048], ["As", 0.3684, 0.1374, 0.3944], ["As", 0.0982, 0.8736, 0.4075], ["As", 0.3906, 0.6229, 0.4016], ["As", 0.6001, 0.359, 0.3974], ["As", 0.8842, 0.1204, 0.4022], ["As", 0.6057, 0.8787, 0.4052], ["As", 0.8646, 0.6314, 0.3962], ["Ga", 0.9989, 0.2472, 0.3565], ["In", 0.2373, 0.9905, 0.3581], ["Ga", 0.9989, 0.75, 0.3567], ["In", 0.2427, 0.4983, 0.3592], ["Ga", 0.4933, 0.2421, 0.3516], ["In", 0.7454, 0.9976, 0.3577], ["Ga", 0.5001, 0.7501, 0.3568], ["In", 0.7393, 0.4908, 0.3552], ["As", 0.1151, 0.125, 0.312], ["As", 0.385, 0.375, 0.312], ["As", 0.1151, 0.625, 0.312], ["As", 0.385, 0.875, 0.312], ["As", 0.6151, 0.125, 0.312], ["As", 0.885, 0.375, 0.312], ["As", 0.6151, 0.625, 0.312], ["As", 0.885, 0.875, 0.312], ["Ga", 0.0, 0.0, 0.2675], ["In", 0.25, 0.25, 0.2675], ["Ga", 0.0, 0.5, 0.2675], ["In", 0.25, 0.75, 0.2675], ["Ga", 0.5, 0.0, 0.2675], ["In", 0.75, 0.25, 0.2675], ["Ga", 0.5, 0.5, 0.2675], ["In", 0.75, 0.75, 0.2675], ["As", 0.1151, 0.375, 0.2229], ["As", 0.385, 0.125, 0.2229], ["As", 0.1151, 0.875, 0.2229], ["As", 0.385, 0.625, 0.2229], ["As", 0.6151, 0.375, 0.2229], ["As", 0.885, 0.125, 0.2229], ["As", 0.6151, 0.875, 0.2229], ["As", 0.885, 0.625, 0.2229], ["Ga", 0.0, 0.25, 0.1783], ["In", 0.25, 0.0, 0.1783], ["Ga", 0.0, 0.75, 0.1783], ["In", 0.25, 0.5, 0.1783], ["Ga", 0.5, 0.25, 0.1783], ["In", 0.75, 0.0, 0.1783], ["Ga", 0.5, 0.75, 0.1783], ["In", 0.75, 0.5, 0.1783], ["As", 0.1151, 0.125, 0.1337], ["As", 0.385, 0.375, 0.1337], ["As", 0.1151, 0.625, 0.1337], ["As", 0.385, 0.875, 0.1337], ["As", 0.6151, 0.125, 0.1337], ["As", 0.885, 0.375, 0.1337], ["As", 0.6151, 0.625, 0.1337], ["As", 0.885, 0.875, 0.1337], ["Ga", 0.0061, 0.9981, 0.089], ["In", 0.246, 0.2559, 0.0892], ["Ga", 0.0027, 0.4977, 0.0897], ["In", 0.2488, 0.7477, 0.0879], ["Ga", 0.5073, 0.9968, 0.0921], ["In", 0.7486, 0.2554, 0.0863], ["Ga", 0.5063, 0.4921, 0.0886], ["In", 0.755, 0.7459, 0.0873], ["As", 0.1329, 0.3988, 0.0439], ["As", 0.405, 0.1398, 0.0529], ["As", 0.1294, 0.8838, 0.0401], ["As", 0.3892, 0.6183, 0.0468], ["As", 0.6082, 0.3717, 0.0392], ["As", 0.9074, 0.1367, 0.0473], ["As", 0.6254, 0.8864, 0.0461], ["As", 0.8853, 0.6085, 0.0437], ["Ga", 0.0264, 0.2625, 0.0041], ["In", 0.3266, 0.9857, 0.0081], ["Ga", 0.9916, 0.7533, 0.0077], ["In", 0.2898, 0.4936, 0.9903], ["Ga", 0.4866, 0.2347, 0.9892], ["In", 0.7582, 0.0278, 0.0064], ["Ga", 0.5147, 0.7447, 0.0078], ["In", 0.7227, 0.5219, 0.9954], ["O", 0.5101, 0.1042, 0.484], ["O", 0.4374, 0.5182, 0.7885], ["O", 0.0835, 0.831, 0.6323], ["O", 0.2261, 0.8314, 0.8179], ["O", 0.6935, 0.4792, 0.8273], ["O", 0.1533, 0.4168, 0.522], ["Y", 0.6468, 0.1795, 0.7286], ["Si", 0.2323, 0.1232, 0.5258], ["O", 0.0282, 0.1652, 0.7823], ["O", 0.983, 0.6109, 0.8903], ["O", 0.7755, 0.7069, 0.7456], ["Si", 0.4843, 0.9311, 0.739], ["O", 0.39, 0.8312, 0.9854], ["O", 0.3062, 0.0017, 0.5337], ["O", 0.0734, 0.4254, 0.6083], ["O", 0.4192, 0.0928, 0.9625], ["O", 0.9576, 0.3469, 0.6703], ["O", 0.5018, 0.3519, 0.836], ["Si", 0.873, 0.6135, 0.7335], ["O", 0.2392, 0.9763, 0.6214], ["O", 0.0703, 0.7208, 0.9565], ["Si", 0.2478, 0.5156, 0.7177], ["O", 0.0022, 0.8781, 0.5521], ["O", 0.175, 0.003, 0.7743], ["O", 0.7615, 0.0409, 0.7003], ["O", 0.1933, 0.6145, 0.8425], ["O", 0.4266, 0.8467, 0.7055], ["Si", 0.5636, 0.0249, 0.8753], ["O", 0.65, 0.1555, 0.9855], ["O", 0.5316, 0.7131, 0.5925], ["Si", 0.829, 0.8747, 0.9451], ["O", 0.169, 0.1598, 0.838], ["O", 0.8739, 0.6744, 0.5892], ["O", 0.6805, 0.0141, 0.6285], ["O", 0.1407, 0.205, 0.9704], ["O", 0.8172, 0.4906, 0.7167], ["O", 0.7587, 0.1078, 0.7765], ["O", 0.3329, 0.7515, 0.8816], ["O", 0.8082, 0.0548, 0.5623], ["Si", 0.6663, 0.761, 0.7208], ["Si", 0.4094, 0.6459, 0.9017], ["Y", 0.2489, 0.7978, 0.9455], ["Y", 0.921, 0.7444, 0.6424], ["O", 0.19, 0.5159, 0.673], ["O", 0.7956, 0.4267, 0.4667], ["O", 0.7207, 0.8254, 0.6793], ["O", 0.5476, 0.2835, 0.9388], ["Si", 0.349, 0.0775, 0.9213], ["O", 0.3271, 0.5955, 0.5456], ["Si", 0.6548, 0.1982, 0.9383], ["Y", 0.3441, 0.2258, 0.841], ["Si", 0.7602, 0.9537, 0.6631], ["O", 0.2888, 0.2029, 0.9107], ["O", 0.5891, 0.0941, 0.5607], ["Si", 0.1126, 0.5385, 0.5042], ["Si", 0.2166, 0.8409, 0.6256], ["O", 0.8853, 0.2571, 0.5385], ["O", 0.0489, 0.147, 0.6958], ["O", 0.8631, 0.8189, 0.9883], ["O", 0.8358, 0.0087, 0.9504], ["Y", 0.3392, 0.2343, 0.705], ["O", 0.7881, 0.4784, 0.9334], ["O", 0.5549, 0.2898, 0.5307], ["O", 0.3714, 0.3863, 0.4704], ["O", 0.1229, 0.7884, 0.8867], ["O", 0.8517, 0.1039, 0.8482], ["O", 0.978, 0.5412, 0.4944], ["Si", 0.6273, 0.7831, 0.8993], ["O", 0.6334, 0.0869, 0.9099], ["Y", 0.5188, 0.4903, 0.7286], ["O", 0.1847, 0.5807, 0.4661], ["O", 0.2119, 0.1497, 0.4795], ["O", 0.613, 0.0687, 0.8324], ["Si", 0.1607, 0.1343, 0.7889], ["Si", 0.6322, 0.3648, 0.8143], ["O", 0.3353, 0.4084, 0.7205], ["Si", 0.217, 0.7415, 0.8535], ["O", 0.2931, 0.4358, 0.6066], ["O", 0.3343, 0.6274, 0.7177], ["O", 0.6625, 0.8815, 0.5638], ["O", 0.3245, 0.6135, 0.9391], ["O", 0.7731, 0.2549, 0.9242], ["O", 0.5845, 0.656, 0.7121], ["O", 0.8719, 0.8446, 0.4735], ["O", 0.491, 0.0638, 0.7254], ["O", 0.3171, 0.2117, 0.5499], ["O", 0.5213, 0.7089, 0.9164], ["O", 0.5658, 0.8898, 0.8762], ["O", 0.3421, 0.3202, 0.9789], ["Y", 0.9802, 0.2268, 0.845], ["O", 0.159, 0.517, 0.755], ["Si", 0.5139, 0.3342, 0.6457], ["Si", 0.8441, 0.1367, 0.5237], ["Si", 0.3195, 0.7619, 0.7058], ["O", 0.6071, 0.3436, 0.7665], ["O", 0.9456, 0.5779, 0.7749], ["Si", 0.8616, 0.3583, 0.932], ["O", 0.5843, 0.5115, 0.4804], ["O", 0.7098, 0.4463, 0.5425], ["O", 0.045, 0.4128, 0.8191], ["O", 0.952, 0.6613, 0.699], ["O", 0.612, 0.3251, 0.6093], ["O", 0.713, 0.2641, 0.832], ["Si", 0.0461, 0.2422, 0.6612], ["Y", 0.0438, 0.2974, 0.5636], ["O", 0.7071, 0.7063, 0.872], ["O", 0.2645, 0.9739, 0.9281], ["O", 0.3928, 0.9266, 0.7771], ["O", 0.2821, 0.7619, 0.659], ["Si", 0.2398, 0.6978, 0.545], ["O", 0.1922, 0.4033, 0.9321], ["Y", 0.0259, 0.9944, 0.5969], ["O", 0.3688, 0.9145, 0.4607], ["O", 0.1184, 0.1198, 0.5524], ["Si", 0.4127, 0.4662, 0.8317], ["O", 0.8824, 0.9335, 0.6425], ["O", 0.2596, 0.7685, 0.5859], ["Y", 0.3424, 0.4012, 0.5375], ["O", 0.4958, 0.4683, 0.5679], ["O", 0.7613, 0.6367, 0.4973], ["Y", 0.799, 0.5579, 0.8712], ["O", 0.5413, 0.2968, 0.6929], ["O", 0.99, 0.3766, 0.7456], ["Y", 0.9218, 0.7287, 0.5333], ["Si", 0.7373, 0.1295, 0.8238], ["Si", 0.6871, 0.0083, 0.5798], ["O", 0.1808, 0.297, 0.6615], ["O", 0.6981, 0.8383, 0.936], ["Si", 0.89, 0.373, 0.7119], ["Si", 0.356, 0.8932, 0.5083], ["Si", 0.5313, 0.8358, 0.5738], ["O", 0.2594, 0.7895, 0.5075], ["O", 0.1131, 0.645, 0.5384], ["O", 0.2942, 0.3987, 0.843], ["O", 0.7195, 0.1625, 0.4988], ["O", 0.4151, 0.2348, 0.6385], ["O", 0.4873, 0.4675, 0.6545], ["Y", 0.4151, 0.5894, 0.6101], ["O", 0.4718, 0.9303, 0.6017], ["O", 0.6059, 0.8669, 0.7466], ["Si", 0.0137, 0.7311, 0.9107], ["O", 0.0172, 0.1873, 0.6181], ["O", 0.4279, 0.0693, 0.8788], ["O", 0.9453, 0.3635, 0.8917], ["Si", 0.5876, 0.1614, 0.5172], ["O", 0.4676, 0.8426, 0.529], ["Si", 0.602, 0.3855, 0.5641], ["Si", 0.7117, 0.5079, 0.4975], ["Si", 0.0392, 0.474, 0.7751], ["O", 0.9114, 0.8204, 0.91], ["Y", 0.1218, 0.4766, 0.8754], ["Si", 0.1841, 0.4239, 0.6353], ["Y", 0.912, 0.1027, 0.7348], ["Si", 0.2359, 0.2821, 0.949], ["O", 0.4383, 0.5488, 0.87], ["O", 0.6126, 0.6479, 0.9851], ["O", 0.2293, 0.8158, 0.7376], ["O", 0.9261, 0.3447, 0.974], ["O", 0.2721, 0.2004, 0.7706], ["O", 0.8155, 0.2608, 0.7199], ["Si", 0.2582, 0.8942, 0.7767], ["O", 0.9293, 0.0772, 0.4933], ["Y", 0.3817, 0.0809, 0.598]]}, "definitions": "The barrier for holes is the channel's valence edge less the insulator's, and that for electrons is the insulator's conduction edge less the channel's. By our own rule, the glass's valence edge passes over one filled level for every 20 anions, which in oxides usually puts it 0.2 to 0.7 eV under the highest, and with nitrogen can put it further. Its conduction edge passes over up to as many empty levels that are spread over fewer than ten atoms.", "run_times": ["r²SCAN and HSE06 on the channel's crystal in our DFT code (8 atoms): 279 s on 16 vCPUs (AMD EPYC).", "melt, quench and vibrations of the glass with PET-MAD, 6 runs (114 atoms): 1,018 to 1,078 s each on 4 vCPUs (Intel Xeon).", "r²SCAN relaxation of the glass in our DFT code, 6 runs (114 atoms): 362 to 572 s each on 16 vCPUs (AMD EPYC, Intel Xeon).", "levels of the glass in our DFT code, once with HSE06 and twice with dielectric-dependent PBE0, 6 runs (114 atoms): 192 to 746 s each on 16 vCPUs (AMD EPYC, Intel Xeon).", "melt and quench of the insulator on the channel with PET-MAD, 10 runs (251 atoms): 561 to 1,678 s each on 16 vCPUs (AMD EPYC, Intel Xeon).", "r²SCAN relaxation of the stack in our DFT code, 10 runs (251 atoms): 242 to 694 s each on 16 vCPUs (AMD EPYC, Intel Xeon)."]}